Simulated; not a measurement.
{"defect": "interstitial Cu", "place": "0.0 Å into the Si from interface 2, Si(001) under Si₄O₅N₂", "stack": "Si₄O₅N₂ on Si(001)", "series": ["an interstitial at one place by the interface (at atom O121) in a stack of Si₄O₅N₂ on Si(001), by its element"], "model": "The clean cell has 236 atoms and is 11.5 × 11.5 Å in the plane. It repeats 18 Å of Si and 11 Å of amorphous Si₄O₅N₂, with no vacuum. In the plane the Si has r²SCAN's lattice constant (a = 5.444 Å). The film is one small, fully bonded network of about 2.4 g/cm³, which stands in for the glass. The channel's atoms with one, two and three bonds to O or N number 4, 4 and 1 at interface 1, and 4, 5 and 3 at interface 2. The cell is one of 48 networks that were annealed by switching bonds under a model of springs, with six H atoms on chosen sorts of site. The learned potential PET-MAD relaxed the lowest, and r²SCAN chose among eight for a low energy, a clean gap, a small field in the channel and a usual density. The cell was aged until 47 anneals and pushes with PET-MAD proposed nothing that r²SCAN put 0.01 eV lower. r²SCAN then relaxed its atoms and its period. A real interface has many local structures, and this is only one.", "method": "Plane-wave PAW DFT in our DFT code, with waves that fade out about a cutoff of 510 eV and end at 561, the one k-point (¼, ¼, ¼) and 0.01 eV of Gaussian smearing. The meta-GGA r²SCAN and the screened hybrid HSE06 each relaxed all the atoms, at a fixed lattice. The learned potential PET-MAD, which knows no charge, relaxed 70 starts near this site and proposed 22 forms. Rough neutral single points, and then the relaxed states' orbitals, suggested which charges could be stable with the Fermi level between about -1.6 and 2.7 eV on HSE06's scale below. No charge past ±4 was tried, nor past ±2 in a cell that differs from the clean one only by an O atom or an added H. r²SCAN relaxed the likeliest forms, and some that were built by rule, with the charge +1 or 0. In each charge that it held, it also relaxed any new form among the lowest two that another learned potential found from those forms and 32 or more distortions. That search had two rounds, whose starts and forms are counted together, repeats included. The second had more and other distortions, and handed up to twice as many forms to r²SCAN. HSE06 relaxed the lowest of them and further starts, with the charge +1. Each charge's lowest state was then solved again, in every functional, with a free spin and a search for lower electronic states. A charge counts only if it stays at the defect. Its periodic images are removed by this study's own solution of Komsa and Pasquarello's model, with a Gaussian charge and a fitted dipole between layers of calculated permittivity, lined up at the far atoms. As a check, HSE06 relaxed each state again in a cell of twice the area, without that search. A layer's band edges are calculated apart, in the same functional on a k-mesh, and lined up by the potential at its inner atoms. They are the bulk material's, and lack a thin layer's confinement, though a monolayer's are those of the lone sheet. A crystal's have r²SCAN's shift from spin–orbit coupling, which nothing else has, and a glass's lie in the tails of its bands. No energy has vibrations or temperature.", "known_errors": "Against 10 measured levels of dangling bonds at Si and SiC under SiO₂, HSE06 was 0.58 eV off on average (28% of the gap). That failed our check, as it did no better between like cases than predicting no change. On Si its +1/0 levels were on average 0.31 eV too low (28%), and its 0/−1 levels 0.13 eV too high (12%). On SiC those of a C adatom over a second-layer C, which may not be the measured centre, were 2.01 eV too high (62%). Against 46 measured levels of main-group defects in bulk crystals, placed in the middle of such stacks' channels, HSE06 gave a value for 43, and was 0.13 eV off on average (7% of the gap). That missed our marks, but beat predicting no change between like cases. Against 24 measured levels of transition metals placed likewise, HSE06 was 0.18 eV off on average (13% of the gap). That passed our check. Against 9 measured levels in insulators, which are less surely assigned, HSE06 gave a value for 7, and was 0.54 eV off on average (8% of the insulator's calculated gap), mostly too low. That missed our marks, but beat predicting no change between like cases. Against 36 measured valence offsets at insulators, HSE06 was 0.73 eV off on average (36% of their size), mostly too low. That missed our marks, but beat predicting no change between like cases. HSE06's isotropic hyperfine couplings were a median of 22% from 9 measured ones. That missed our marks, but beat predicting no change between like cases. A 4×4 k-mesh moved r²SCAN's formation energies of seven defects by up to 0.03 eV (about 1%) in a stack on Si that is 12 Å wide, and a Si vacancy's by 0.18 eV (about 5%) in one of 11 Å. The search for forms had one round unless the method says two, and it can miss a lower one, above all in a glass. After one round, a harder search put some charge over 0.1 eV lower in r²SCAN in 18 of 70 random defects, by 0.55 eV on average (19% of those formation energies) and up to 1.3. After two, a third round did so in 8 of 50 others, by 0.47 eV on average (23% of those formation energies) and up to 1.0. A state with fewer than two unpaired electrons had our DFT code's light search for lower electronic states, and its standard one lowered none of 180 such states. In 139 defects, VASP's r²SCAN levels on the same structures differed by 0.02 eV on average (0.8% of the first layer's HSE06 gap).", "notes": ["Other charges were tried only in r²SCAN, which gave none that HSE06 took up. This cell can't show a shallow level."], "conventions": "Edges, levels and orbitals count from each functional's own valence edge of Si, where that layer comes nearest to the defect. A formation energy has the Fermi level there, and exchanges atoms with fcc Cu. A solid element has its r²SCAN structure, a dense k-mesh, and no spin unless it's Cr, Mn, Fe, Co or Ni. A hybrid's energy for a metal is a doubtful zero, as the program often warned there of an unstable state, and its search lowered Co and Ni by 0.1 to 0.3 eV an atom. Atoms keep their numbers in the clean stack. The near atoms' places count from the defect's centre, with z across the layers. Each is at its periodic image nearest that, so a bond may cross the cell's edge. An IAO charge is an atom's charge in our DFT code's intrinsic atomic orbitals.", "band_edges_eV": {"HSE06": {"Si": {"valence": 0.0, "conduction": 1.13}, "amorphous Si₄O₅N₂": {"valence": -2.21, "conduction": 3.79}}, "HISS": {"Si": {"valence": 0.0, "conduction": 1.41}, "amorphous Si₄O₅N₂": {"valence": -2.55, "conduction": 4.31}}, "TASK": {"Si": {"valence": 0.0, "conduction": 1.0}, "amorphous Si₄O₅N₂": {"valence": -2.14, "conduction": 4.48}}, "r²SCAN": {"Si": {"valence": 0.0, "conduction": 0.76}, "amorphous Si₄O₅N₂": {"valence": -1.81, "conduction": 3.23}}, "G₀W₀ from HSE06, in the bulk crystal, on HSE06's scale, with no like correction to the defect's levels": {"known_error": "G₀W₀'s edges aren't shown to be better than the hybrids'. It has no vertex terms or vibrations, its gap of Si is 1.41 eV, or 26% over the 1.12 measured at room temperature, and a start from r²SCAN made seven crystals' gaps 6 to 15% narrower.", "Si": {"valence": -0.55, "conduction": 0.86}}}, "lowest held charges as the Fermi level rises through the gap of Si": {"HSE06": ["+1"], "HISS": ["+1"], "TASK": ["+1"], "r²SCAN": ["+1"]}, "charge_states": [{"charge": "+1", "formation_energy_eV": {"HSE06": 0.85, "HISS": 0.68, "r²SCAN": 1.23}, "in_HSE06": {"net_spin_moment_mu_B": 0, "atoms": [{"atom": "Cu237", "bonds_angstrom": {"H122": 1.787, "N133": 2.028, "Si11": 2.29, "O233": 2.38, "Si1": 2.763}, "iao_charge": 0.75}], "new_bonds_angstrom": {"Si1–Cu237": 2.76, "Si11–Cu237": 2.29, "H122–Cu237": 1.79, "N133–Cu237": 2.03, "O233–Cu237": 2.38}, "largest_move_of_a_host_atom_angstrom": {"within 5 Å": 0.33, "beyond": 0.2}, "included_correction_for_periodic_images_eV": 0.09, "near_atoms_angstrom": {"Cu237": [0.0, 0.0, 0.0], "H122": [0.48, 1.71, -0.15], "N133": [-0.84, -0.37, -1.81], "Si2": [1.03, 1.57, 1.29], "Si11": [0.41, -0.61, 2.17], "O233": [-2.07, 1.17, 0.09], "Si172": [-2.03, 0.91, -1.52], "Si1": [0.78, -2.58, 0.62], "Si168": [-1.29, -2.06, -1.54], "O225": [-0.17, -2.85, -0.69], "Si159": [0.48, -0.06, -2.95], "O228": [1.59, -1.14, -2.5], "O208": [0.91, 1.47, -2.66], "O201": [-2.54, -2.03, -0.56], "N142": [2.31, -2.59, -0.16], "O214": [-1.55, 2.27, -2.23], "Si3": [3.27, 1.46, 0.71]}}, "change of HSE06's formation energy in a cell of twice the area, eV": 0.01, "higher_forms_without_the_electronic_search": {"r²SCAN": [{"eV_higher": 0.56, "net_spin_moment_mu_B": 0, "new_bonds_angstrom": {"Si1–Cu237": 2.38, "Si2–Cu237": 2.39, "Si11–Cu237": 2.31, "O121–Cu237": 2.17, "N142–Cu237": 2.2}}, {"eV_higher": 0.91, "net_spin_moment_mu_B": 0, "new_bonds_angstrom": {"Si1–Cu237": 2.76, "Si2–Cu237": 2.22, "Si11–Cu237": 2.22, "N133–Cu237": 2.03, "O233–Cu237": 2.39}}]}}], "charges_tried_and_not_held": {"r²SCAN": {"0": "an electron lay in the stack's own empty states, wholly or in part"}}, "agreement_of_the_functionals": {"formation_energies_of_one_sign": "1 of 1"}, "run_times": ["r²SCAN relaxation in our DFT code, 10 runs (236 to 237 atoms): 60 to 361 s each on 16 vCPUs (AMD EPYC, Intel Xeon, Intel Xeon Platinum 8124M).", "search of the defect's forms with the learned potential PET-MAD, 2 runs (237 atoms): 374 to 442 s each on 16 vCPUs (Intel Xeon).", "r²SCAN single point with a search for lower states in our DFT code, 2 runs (236 to 237 atoms): 93 to 273 s each on 16 vCPUs (AMD EPYC, AMD EPYC 9755).", "r²SCAN rough single points on the proposed forms in our DFT code, 4 runs (237 atoms): 48 to 336 s each on 16 vCPUs (AMD EPYC, AMD EPYC 9755, Intel Xeon).", "relaxations with a learned potential, and not DFT, 2 runs (237 atoms): 8 to 14 s each on one shared H100.", "HSE06 relaxation in our DFT code, 2 runs (236 to 237 atoms): 245 to 299 s each on 16 vCPUs (AMD EPYC).", "HSE06 single point with a search for lower states in our DFT code (236 atoms): 29 s on one H200.", "HSE06 single point with a search for lower states in our DFT code (237 atoms): 805 s on 32 vCPUs (Intel Xeon).", "HISS single point with a search for lower states in our DFT code (237 atoms): 612 s on 32 vCPUs (AMD EPYC).", "HISS single point with a search for lower states in our DFT code (236 atoms): 48 s on one H200.", "TASK single point with a search for lower states in our DFT code, 2 runs (236 to 237 atoms): 90 to 222 s each on 16 vCPUs (AMD EPYC, Intel Xeon 6975P-C).", "HSE06 relaxation in our DFT code (472 atoms): 36 s on one H200.", "HSE06 relaxation in our DFT code (473 atoms): 45 s on one H100."]}